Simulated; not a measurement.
{"subject": "InP with Si on 6.25% of the P sites (1.2×10²¹ cm⁻³)", "series": ["Dopants on 6.25% of the P sites of InP (1.2×10²¹ cm⁻³)", "Si on P in InP"], "host": {"name": "InP", "space_group": "F-43m", "conventional_vectors_ang": {"a": [5.886, 0.0, 0.0], "b": [0.0, 5.886, 0.0], "c": [0.0, 0.0, 5.886]}, "about": "Its lattice was relaxed beforehand in our DFT code, with r²SCAN+rVV10.", "conduction_edge_at": "Γ", "valence_edge_at": "Γ"}, "cell": {"about": "One neutral dopant in a periodic cell with the undoped lattice, so the dopants form an ordered array, all of them substitutional, with no pairs, clusters or compensating defects. It doesn't show whether so much can be dissolved, or how much of it would be active in a real sample. In particular, one neutral dopant can't form a negative DX centre by taking another's electron.", "formula": "In16P15Si", "nearest_dopants_apart_ang": 10.2, "vectors_ang": [[-5.886, 5.886, 5.886], [5.886, -5.886, 5.886], [5.886, 5.886, -5.886]]}, "structure": {"method": "r²SCAN in VASP 6.6.1 (our patched build), on a k-mesh of 3×3×3, through Γ, with our own optimiser. PBEsol first relaxed 6 starts with no symmetry in a cell of 64 atoms: the dopant on its site, with its neighbours moved out or in, with a bond broken in either of two ways, and shaken. r²SCAN then relaxed the lowest few there, each with the symmetry that it nearly had, and the best once more with no symmetry and a bond stretched. The lowest, and up to three others that might be lower at this concentration, were then relaxed in this cell. A form with less symmetry is taken only if it's lower by about 0.03 eV. In r²SCAN, a dopant whose valence differs from the replaced atom's began with a moment, and unless one is given lost it, or was lower without it. A hybrid's own relaxation, which wasn't run, might trap a carrier that this leaves free.", "site": "P site, beside 4 In", "point_group": "-43m", "keeps_the_site's_symmetry": true, "dopant's_move_ang": 0.0, "bonds_ang": ["In 2.545", "In 2.545", "In 2.545", "In 2.545"], "the_replaced_atom's_bonds_ang": ["In 2.549", "In 2.549", "In 2.549", "In 2.549"], "atoms_near_the_dopant_ang": ["Si 0.000 0.000 0.000", "In -1.469 1.469 1.469", "In -1.469 -1.469 -1.469", "In 1.469 -1.469 1.469", "In 1.469 1.469 -1.469", "P 0.011 -2.955 2.955", "P 0.011 2.955 -2.955", "P -2.955 0.011 2.955", "P 2.955 2.955 -0.011", "P 2.955 -0.011 2.955", "P -2.955 2.955 0.011", "P -0.011 2.955 2.955", "P -0.011 -2.955 -2.955", "P 2.955 0.011 -2.955", "P 2.955 -2.955 0.011", "P -2.955 -0.011 -2.955", "P -2.955 -2.955 -0.011"]}, "lattice_strain": {"method": "r²SCAN in VASP 6.6.1 (our patched build): the doped cell's stress, less the undoped cell's and corrected for the plane waves' cutoff and the forces left on its atoms, over the host's stiffness. This is the strain that would free the cell, to first order, averaged over the dopant's orientations. It includes the free carriers' own effect. The bands below are at the undoped lattice, and the gap's further change is the undoped host's under this strain, in r²SCAN.", "known_error": "Against measured lattices, for 17 dopants in Si, Ge, diamond, GaAs, GaSb and two oxides, the median error in the strain over the dopants' density was 0.25 Å³, or 9%, with every sign right, which passed our check. In those oxides, Nb's in SrTiO₃ was 1% too large, and Sn's in In₂O₃ 37% too small. It has no layered host.", "mean_linear_strain_percent": 0.148, "linear_strain_over_the_dopants'_density_ang3": 1.2, "gap's_further_change_eV": -0.026}, "bands": {"method": "Each method is a self-consistent run in VASP 6.6.1 (our patched build) on the structure above, with a Gaussian smearing of 0.08 eV and no spin–orbit coupling. Our own script unfolds its orbitals by projecting them on the host's Bloch states. A doped cell's band edge is where most of the weight of the host's edge state has gone, so the dopant's own states may lie in the gap beyond it. Where the dopant splits degenerate states, an edge or valley is the mean of those that fold onto one k-point of the cell. Changes are from the same cell with no dopant, and an edge's own shift is against the mean potential at the cores of the host's atoms beyond the dopant's neighbours. A share on an atom is that of the weight within all the atoms' spheres. Carriers count as free where over half of their orbital (or 35%, if that gives a whole number of them) lies on the host's few states nearest the edge, or nearly all on its nearest dozen, and the edge itself holds some. Two filled orbitals that share one such state evenly count as one. The plane waves reach 330 eV, with the PAW files In_d_GW, P_GW and Si_GW. The undoped host's Fermi surface for that many carriers comes from fine k-meshes of its primitive cell, in the same method, at 0 K, and gives the rigid bands' values. The unfolded band's shift and slope at 4 pairs of k-points then give the values with the dopant, and those with the same carriers in a uniform background in its place. Those points lie away from the array's Bragg planes, on HSE06's surface for the nearest of 0.5, 1, 2 or 3 carriers in the cell. An ordered array also slows an orbital just by mixing in the host's states that it folds nearby, as a random alloy wouldn't. So the slope is divided by that which the same mixture of up to 14 of the nearest would have in the rigid bands. The Fermi level and the edges keep the array's repulsion between those states, except among nearly level ones, whose mean is taken. The optical mass is ne²/ε₀ωp², with ωp unscreened, so a measured plasma edge lies lower by about √ε∞. It has no enhancement by phonons. None of these functionals has the carriers' dynamical screening, which narrows a real doped crystal's gap, and only the hybrid has part of their exchange. The absorption edge is the lowest vertical transition that the carriers don't block, whether or not it's allowed, with no excitons or band tails. The band that holds no carriers is taken to shift as its edge does. The array folds host states near the valence edge onto each other, and the dopant's self-consistent potential mixes them. The scattering potential is the root-mean-square matrix element between those that first become nearly level, about 0.25 eV from the edge and 0.76 Å⁻¹ apart, times the cell's volume. Where a second band is nearly level at the same wavevector, the mean includes the element with it too, which may be zero by symmetry. In the Born approximation the rate of scattering between them goes as its square. It isn't a mobility, and says nothing of scattering between other states. It's left out where the dopant mixes them strongly with further levels.", "known_error": "The masses missed our check against measured plasma energies: for 10 pairs of host and dopant, HSE06's median error was 32%, and the meta-GGAs' 19 to 34%. In HSE06, Mo in In₂O₃ got no mass, and counts as a miss. P in Ge was within 1%, Sn in In₂O₃ about 10% too light, C in GaAs 45% too heavy, and Nb in SrTiO₃ 65% too light. Two labs' masses for Al in ZnO themselves differ by a factor of 1.8. The rise of the absorption edge, or of the Fermi level over the valence edge, missed our check: for 10 donors in oxides and GaN, HSE06's was always above the measured one, by a median of 0.24 eV, or 82%, and the meta-GGAs' by 0.23 to 0.29 eV. It had the right order in 39 of the 41 pairs of one lab's samples that differ by over 0.05 eV. The gap's narrowing by carriers missed our check: for Si in β-Ga₂O₃ and Zn in GaAs, HSE06 gave only about 12% of that inferred from measurements, and the meta-GGAs about 5%. In our tests on F in ZnO and Al in Si, a cutoff of 620 eV with finer grids moved the meta-GGAs' change of gap, Fermi level and mass by at most 1%. For Al in 54 atoms of Si, a finer k-mesh moved HSE06's by 3%, 1% and under 1%. The array's shape matters. For 147 dopants in two shapes of cell, scaled to one concentration, r²SCAN's change of gap differed by a median of 0.012 eV (28% of it), and for one in ten by over 0.04 eV, or more than its own size. Between two shapes of cell, for 120 donors and acceptors in r²SCAN, the dopant's effect on the Fermi level differed by a median of 0.006 eV (2% of its depth), and for one in ten by over 0.04 eV (9%). Its effect on the mass differed by under 4% of the mass for nine in ten. ", "HSE06, a screened hybrid": {"k_mesh": "2×2×2, shifted off Γ", "spin": "It was run without spin.", "outcome": "Each dopant gives 1 free hole to the host's valence band, or 1.2×10²¹ cm⁻³.", "undoped_gap_eV": 1.389, "gap_change_eV": -0.091, "conduction_edge": {"shift_eV": 0.157, "weight_kept_percent": 97, "on_the_dopant_percent": 2.1}, "valence_edge": {"shift_eV": 0.248, "weight_kept_percent": 89, "on_the_dopant_percent": 8.3, "split_between": [{"shift_eV": -0.675, "weight_percent": 10}, {"shift_eV": 0.248, "weight_percent": 89}]}, "free_holes": {"with_the_dopant": {"fermi_level_below_the_valence_edge_eV": 0.238, "fermi_level_below_the_conduction_edge_eV": 1.535, "absorption_edge's_rise_eV": 0.368, "optical_mass_in_electron_masses": 0.494, "unscreened_plasma_energy_eV": 1.85}, "undoped_in_a_uniform_background": {"gap_change_eV": -0.009, "fermi_level_below_the_valence_edge_eV": 0.289, "absorption_edge's_rise_eV": 0.501, "optical_mass_in_electron_masses": 0.517, "unscreened_plasma_energy_eV": 1.81}, "undoped_with_rigid_bands": {"fermi_level_below_the_valence_edge_eV": 0.284, "absorption_edge's_rise_eV": 0.506, "optical_mass_in_electron_masses": 0.516, "unscreened_plasma_energy_eV": 1.81, "states_at_the_fermi_level_per_eV_cm3": 6.8e+21}}, "band_at_the_fermi_surface": {"slope_over_the_undoped_band's": 1.04, "at_each_pair_of_k_points": [1.04, 1.06, 1.04, 1.04], "with_only_the_seven_nearest_put_down_to_the_array": 1.03, "with_the_array's_own_slowing": 0.9, "weight_kept_percent": 68, "on_the_dopant_percent": 11.0, "mostly_in_its_shell": "p", "on_the_replaced_atom_when_undoped_percent": 4.6}, "scattering_potential_for_holes_eV_ang3": 140.0, "notes": ["The mass with the dopant is rough, and may change much with the cell, since the band keeps only 68% of its weight at the sampled k-points."]}, "r²SCAN, a meta-GGA": {"k_mesh": "6×6×6, shifted off Γ", "spin": "It was run without spin.", "outcome": "Each dopant gives 1 free hole to the host's valence band, or 1.2×10²¹ cm⁻³.", "gap_change_eV": -0.063, "conduction_edge": {"shift_eV": 0.169, "weight_kept_percent": 96, "on_the_dopant_percent": 1.9}, "valence_edge": {"shift_eV": 0.232, "weight_kept_percent": 88, "on_the_dopant_percent": 8.3, "split_between": [{"shift_eV": -0.625, "weight_percent": 11}, {"shift_eV": 0.232, "weight_percent": 88}]}, "free_holes": {"with_the_dopant": {"fermi_level_below_the_valence_edge_eV": 0.227, "fermi_level_below_the_conduction_edge_eV": 1.24, "absorption_edge's_rise_eV": 0.381, "optical_mass_in_electron_masses": 0.517, "unscreened_plasma_energy_eV": 1.81}, "undoped_in_a_uniform_background": {"gap_change_eV": 0.024, "fermi_level_below_the_valence_edge_eV": 0.271, "absorption_edge's_rise_eV": 0.511, "optical_mass_in_electron_masses": 0.54, "unscreened_plasma_energy_eV": 1.77}, "undoped_with_rigid_bands": {"fermi_level_below_the_valence_edge_eV": 0.273, "absorption_edge's_rise_eV": 0.49, "optical_mass_in_electron_masses": 0.534, "unscreened_plasma_energy_eV": 1.78, "states_at_the_fermi_level_per_eV_cm3": 7.1e+21}, "rigid_bands'_change_with_spin_orbit_coupling": {"fermi_level's_depth_eV": 0.029, "optical_mass_percent": 4}}, "band_at_the_fermi_surface": {"slope_over_the_undoped_band's": 1.03, "at_each_pair_of_k_points": [1.03, 1.05, 1.03, 1.03], "with_only_the_seven_nearest_put_down_to_the_array": 1.01, "with_the_array's_own_slowing": 0.89, "weight_kept_percent": 68, "on_the_dopant_percent": 11.0, "mostly_in_its_shell": "p", "on_the_replaced_atom_when_undoped_percent": 4.6}, "scattering_potential_for_holes_eV_ang3": 130.0, "notes": ["The mass with the dopant is rough, and may change much with the cell, since the band keeps only 68% of its weight at the sampled k-points."]}, "TASK, a meta-GGA made for band gaps": {"k_mesh": "6×6×6, shifted off Γ", "spin": "It was run without spin.", "outcome": "Each dopant gives 1 free hole to the host's valence band, or 1.2×10²¹ cm⁻³.", "gap_change_eV": -0.082, "conduction_edge": {"shift_eV": 0.173, "weight_kept_percent": 96, "on_the_dopant_percent": 1.8}, "valence_edge": {"shift_eV": 0.255, "weight_kept_percent": 88, "on_the_dopant_percent": 8.4, "split_between": [{"shift_eV": -0.663, "weight_percent": 11}, {"shift_eV": 0.255, "weight_percent": 88}]}, "free_holes": {"with_the_dopant": {"fermi_level_below_the_valence_edge_eV": 0.234, "fermi_level_below_the_conduction_edge_eV": 1.966, "absorption_edge's_rise_eV": 0.354, "optical_mass_in_electron_masses": 0.498, "unscreened_plasma_energy_eV": 1.84}, "undoped_in_a_uniform_background": {"gap_change_eV": 0.029, "fermi_level_below_the_valence_edge_eV": 0.283, "absorption_edge's_rise_eV": 0.514, "optical_mass_in_electron_masses": 0.52, "unscreened_plasma_energy_eV": 1.8}, "undoped_with_rigid_bands": {"fermi_level_below_the_valence_edge_eV": 0.286, "absorption_edge's_rise_eV": 0.488, "optical_mass_in_electron_masses": 0.514, "unscreened_plasma_energy_eV": 1.81, "states_at_the_fermi_level_per_eV_cm3": 6.8e+21}}, "band_at_the_fermi_surface": {"slope_over_the_undoped_band's": 1.03, "at_each_pair_of_k_points": [1.02, 1.05, 1.03, 1.03], "with_only_the_seven_nearest_put_down_to_the_array": 1.01, "with_the_array's_own_slowing": 0.88, "weight_kept_percent": 67, "on_the_dopant_percent": 11.0, "mostly_in_its_shell": "p", "on_the_replaced_atom_when_undoped_percent": 4.6}, "scattering_potential_for_holes_eV_ang3": 140.0, "notes": ["The mass with the dopant is rough, and may change much with the cell, since the band keeps only 67% of its weight at the sampled k-points."]}, "LAK, a meta-GGA made for gaps and bonding": {"k_mesh": "6×6×6, shifted off Γ", "spin": "It was run without spin.", "outcome": "Each dopant gives 1 free hole to the host's valence band, or 1.2×10²¹ cm⁻³.", "gap_change_eV": -0.082, "conduction_edge": {"shift_eV": 0.165, "weight_kept_percent": 95, "on_the_dopant_percent": 1.8}, "valence_edge": {"shift_eV": 0.247, "weight_kept_percent": 86, "on_the_dopant_percent": 9.2, "split_between": [{"shift_eV": -0.581, "weight_percent": 13}, {"shift_eV": 0.247, "weight_percent": 86}]}, "free_holes": {"with_the_dopant": {"fermi_level_below_the_valence_edge_eV": 0.206, "fermi_level_below_the_conduction_edge_eV": 1.723, "absorption_edge's_rise_eV": 0.319, "optical_mass_in_electron_masses": 0.554, "unscreened_plasma_energy_eV": 1.75}, "undoped_in_a_uniform_background": {"gap_change_eV": 0.018, "fermi_level_below_the_valence_edge_eV": 0.256, "absorption_edge's_rise_eV": 0.47, "optical_mass_in_electron_masses": 0.575, "unscreened_plasma_energy_eV": 1.71}, "undoped_with_rigid_bands": {"fermi_level_below_the_valence_edge_eV": 0.258, "absorption_edge's_rise_eV": 0.454, "optical_mass_in_electron_masses": 0.569, "unscreened_plasma_energy_eV": 1.72, "states_at_the_fermi_level_per_eV_cm3": 7.5e+21}}, "band_at_the_fermi_surface": {"slope_over_the_undoped_band's": 1.03, "at_each_pair_of_k_points": [1.02, 1.04, 1.03, 1.02], "with_only_the_seven_nearest_put_down_to_the_array": 1.0, "with_the_array's_own_slowing": 0.87, "weight_kept_percent": 65, "on_the_dopant_percent": 12.0, "mostly_in_its_shell": "p", "on_the_replaced_atom_when_undoped_percent": 4.6}, "scattering_potential_for_holes_eV_ang3": 140.0, "notes": ["The mass with the dopant is rough, and may change much with the cell, since the band keeps only 65% of its weight at the sampled k-points."]}, "agreement": "The methods agree on the number of free carriers. At the undoped lattice the gap narrows in HSE06, r²SCAN, TASK and LAK. Against the rigid bands', the optical mass changes by no more than 8% in HSE06, r²SCAN, TASK and LAK."}, "repeat_in_a_second_code": {"method": "This case was drawn to be run in PBEsol in both VASP and Quantum ESPRESSO 7.5 (PseudoDojo's norm-conserving potentials, at 90 Ry), on the same structure and k-points. That tests the programs and potentials, and not the functional or our unfolding, since both take VASP's weights. Nor are these strains predictions, as the atoms aren't at rest in PBEsol.", "gap_change_eV": {"VASP": -0.045, "Quantum ESPRESSO": -0.045, "difference_percent": 0}, "valence_band's_slope_over_the_undoped_one's": {"VASP": 1.035, "Quantum ESPRESSO": 1.034, "difference_percent": 0}, "scattering_potential_for_holes_eV_ang3": {"VASP": 123, "Quantum ESPRESSO": 123, "difference_percent": 0}, "linear_strain_over_the_dopants'_density_ang3": {"VASP": 0.99, "Quantum ESPRESSO": 0.99, "difference_percent": 0}}, "run_times": ["PBEsol bands of the doped cell in Quantum ESPRESSO (32 atoms): 369 s on 32 vCPUs (Intel Xeon).", "PBEsol bands of the undoped cell in Quantum ESPRESSO (32 atoms): 338 s on 32 vCPUs (Intel Xeon)."]}